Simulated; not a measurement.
{"material": "amorphous Nb₀.₆La₀.₄O₂.₁ on GaN", "family": "amorphous insulators on GaN and silicon carbide", "design": {"channel": "GaN", "host": "Nb", "guest": "La", "share": 0.4, "nitrogen": 0}, "what": "one periodic stack of amorphous Nb₀.₆La₀.₄O₂.₁ and GaN(0001), with two interfaces", "formula": "Ga120La13Nb19H18N120O76", "method": "Quenched from the melt with the learned potential PET-MAD, and partly relaxed in r²SCAN with the channel's inner planes held. The barriers use this stack's line-up, HSE06 edges for the channel, and dielectric-dependent PBE0 edges for the vibrating glass. The channel is two mirrored halves, whose backs are capped with hydrogen and face each other across a gap.", "check_against_measurements": {"summary": "Barriers for holes were compared with 18 photoemission values from three groups, mostly of simple oxides on GaN. A change of insulator within one group's values was 0.63 eV off, against 1.03 eV for predicting no change, but among the metal oxides alone it was hardly better than predicting no change. Barriers for electrons failed the same check (1.6 eV off, no better than no change), and oxynitrides, the interface's own dipole and the other properties are unchecked.", "properties": {"barrier for holes": {"bar": "missed, with an error in a change of 0.63 eV, where 0.5 was allowed and predicting no change gives 1.03", "least_change_taken_as_resolved": "0.65 eV"}}, "failed": {"barrier for electrons": "an error in a change of 1.63 eV, against a bar of 0.50 and 1.60 for predicting no change"}}, "known_limit": "Against 12 measured cases on GaN and SiC, ten of this method's conduction edges were within about 0.8 eV, as often high as low. MgO's was about 3 eV too low, and that of an oxide of Al and Ti 1.5 eV too high. So a change in the barrier for electrons between insulators was no better than predicting none.", "caveats": ["By our own rule, a cell is partly crystallised if its cations' strongest Bragg peak is over half a perfect crystal's. Glassy ones have 0.15 to 0.4 of it, and some lie between.", "The hybrid's gaps of these glasses can miss those of real films by about 2 eV either way. Silica's is 9.9 eV against a measured 8.9 (Afanas'ev and Stesmans, 2000), and MgO's barriers on GaN are 2.3 eV for holes and 0.1 for electrons, against a measured 1.2 and 2.8 (Supardan and colleagues, 2019)."], "quench_ps": 13.8, "partly_crystallised": false, "strongest_bragg_peak_of_the_cations": 0.221, "barriers_ev": {"electrons": 0.973, "holes": 1.059}, "r2scan_gap_at_one_k_point_ev": 2.317, "largest_force_left_ev_angstrom": 0.051, "structure_from_learned_potential": {"lattice_angstrom": [[9.567, 5.524, 0.0], [-9.567, 5.524, 0.0], [0.0, 0.0, 46.89]], "sites_fractional": [["Ga", 0.993, 0.4943, 0.5984], ["Ga", 0.1623, 0.8275, 0.6004], ["Ga", 0.0009, 0.9978, 0.5982], ["Ga", 0.1657, 0.3333, 0.5979], ["Ga", 0.3237, 0.6647, 0.6003], ["Ga", 0.3335, 0.167, 0.5985], ["Ga", 0.5015, 0.4985, 0.5976], ["Ga", 0.6625, 0.8303, 0.5984], ["Ga", 0.5034, 0.0013, 0.5982], ["Ga", 0.6658, 0.3344, 0.5972], ["Ga", 0.8321, 0.6664, 0.5982], ["Ga", 0.8332, 0.1653, 0.5961], ["N", 0.1605, 0.6631, 0.5848], ["N", 0.3324, 0.9977, 0.5865], ["N", 0.1671, 0.166, 0.585], ["N", 0.333, 0.5011, 0.586], ["N", 0.4948, 0.83, 0.5854], ["N", 0.4966, 0.3312, 0.5836], ["N", 0.6656, 0.6669, 0.5847], ["N", 0.8317, 0.9951, 0.5847], ["N", 0.6677, 0.1675, 0.5843], ["N", 0.8302, 0.5008, 0.5841], ["N", 0.0002, 0.8327, 0.5852], ["N", 0.9993, 0.3313, 0.5839], ["Ga", 0.1661, 0.6664, 0.5434], ["Ga", 0.3328, 0.9993, 0.5438], ["Ga", 0.167, 0.1667, 0.5431], ["Ga", 0.3333, 0.5007, 0.5436], ["Ga", 0.4988, 0.8323, 0.5434], ["Ga", 0.4993, 0.333, 0.5425], ["Ga", 0.6668, 0.6668, 0.543], ["Ga", 0.8332, 0.9988, 0.5429], ["Ga", 0.6666, 0.1669, 0.5426], ["Ga", 0.8333, 0.5004, 0.5428], ["Ga", 0.0005, 0.8332, 0.5433], ["Ga", 0.0003, 0.3337, 0.5426], ["N", 0.0, 0.5, 0.5293], ["N", 0.1667, 0.8333, 0.5293], ["N", 0.0, 0.0, 0.5293], ["N", 0.1667, 0.3333, 0.5293], ["N", 0.3333, 0.6667, 0.5293], ["N", 0.3333, 0.1667, 0.5293], ["N", 0.5, 0.5, 0.5293], ["N", 0.6667, 0.8333, 0.5293], ["N", 0.5, 0.0, 0.5293], ["N", 0.6667, 0.3333, 0.5293], ["N", 0.8333, 0.6667, 0.5293], ["N", 0.8333, 0.1667, 0.5293], ["Ga", 0.0, 0.5, 0.4876], ["Ga", 0.1667, 0.8333, 0.4876], ["Ga", 0.0, 0.0, 0.4876], ["Ga", 0.1667, 0.3333, 0.4876], ["Ga", 0.3333, 0.6667, 0.4876], ["Ga", 0.3333, 0.1667, 0.4876], ["Ga", 0.5, 0.5, 0.4876], ["Ga", 0.6667, 0.8333, 0.4876], ["Ga", 0.5, 0.0, 0.4876], ["Ga", 0.6667, 0.3333, 0.4876], ["Ga", 0.8333, 0.6667, 0.4876], ["Ga", 0.8333, 0.1667, 0.4876], ["N", 0.1667, 0.6667, 0.4739], ["N", 0.3333, 1.0, 0.4739], ["N", 0.1667, 0.1667, 0.4739], ["N", 0.3333, 0.5, 0.4739], ["N", 0.5, 0.8333, 0.4739], ["N", 0.5, 0.3333, 0.4739], ["N", 0.6667, 0.6667, 0.4739], ["N", 0.8333, 1.0, 0.4739], ["N", 0.6667, 0.1667, 0.4739], ["N", 0.8333, 0.5, 0.4739], ["N", 0.0, 0.8333, 0.4739], ["N", 1.0, 0.3333, 0.4739], ["Ga", 0.1667, 0.6667, 0.4322], ["Ga", 0.3333, 1.0, 0.4322], ["Ga", 0.1667, 0.1667, 0.4322], ["Ga", 0.3333, 0.5, 0.4322], ["Ga", 0.5, 0.8333, 0.4322], ["Ga", 0.5, 0.3333, 0.4322], ["Ga", 0.6667, 0.6667, 0.4322], ["Ga", 0.8333, 1.0, 0.4322], ["Ga", 0.6667, 0.1667, 0.4322], ["Ga", 0.8333, 0.5, 0.4322], ["Ga", 0.0, 0.8333, 0.4322], ["Ga", 1.0, 0.3333, 0.4322], ["N", 0.0, 0.5, 0.4186], ["N", 0.1667, 0.8333, 0.4186], ["N", 0.0, 0.0, 0.4186], ["N", 0.1667, 0.3333, 0.4186], ["N", 0.3333, 0.6667, 0.4186], ["N", 0.3333, 0.1667, 0.4186], ["N", 0.5, 0.5, 0.4186], ["N", 0.6667, 0.8333, 0.4186], ["N", 0.5, 0.0, 0.4186], ["N", 0.6667, 0.3333, 0.4186], ["N", 0.8333, 0.6667, 0.4186], ["N", 0.8333, 0.1667, 0.4186], ["Ga", 0.0, 0.5, 0.3768], ["Ga", 0.1667, 0.8333, 0.3768], ["Ga", 0.0, 0.0, 0.3768], ["Ga", 0.1667, 0.3333, 0.3768], ["Ga", 0.3333, 0.6667, 0.3768], ["Ga", 0.3333, 0.1667, 0.3768], ["Ga", 0.5, 0.5, 0.3768], ["Ga", 0.6667, 0.8333, 0.3768], ["Ga", 0.5, 0.0, 0.3768], ["Ga", 0.6667, 0.3333, 0.3768], ["Ga", 0.8333, 0.6667, 0.3768], ["Ga", 0.8333, 0.1667, 0.3768], ["N", 0.1667, 0.6667, 0.3632], ["N", 0.3333, 1.0, 0.3632], ["N", 0.1667, 0.1667, 0.3632], ["N", 0.3333, 0.5, 0.3632], ["N", 0.5, 0.8333, 0.3632], ["N", 0.5, 0.3333, 0.3632], ["N", 0.6667, 0.6667, 0.3632], ["N", 0.8333, 1.0, 0.3632], ["N", 0.6667, 0.1667, 0.3632], ["N", 0.8333, 0.5, 0.3632], ["N", 0.0, 0.8333, 0.3632], ["N", 1.0, 0.3333, 0.3632], ["H", 0.3333, 1.0, 0.3414], ["H", 0.1667, 0.1667, 0.3414], ["H", 0.3333, 0.5, 0.3414], ["H", 0.5, 0.8333, 0.3414], ["H", 0.6667, 0.6667, 0.3414], ["H", 0.6667, 0.1667, 0.3414], ["H", 0.8333, 0.5, 0.3414], ["H", 0.0, 0.8333, 0.3414], ["H", 1.0, 0.3333, 0.3414], ["Ga", 0.9964, 0.5014, 0.0001], ["Ga", 0.1708, 0.8384, 0.0039], ["Ga", 0.0025, 0.0019, 0.0002], ["Ga", 0.1706, 0.3374, 0.9988], ["Ga", 0.3322, 0.6687, 0.0004], ["Ga", 0.3363, 0.1715, 0.0005], ["Ga", 0.5015, 0.5032, 0.0011], ["Ga", 0.6688, 0.8365, 0.9995], ["Ga", 0.5025, 0.0074, 0.0017], ["Ga", 0.6664, 0.3373, 0.0005], ["Ga", 0.8375, 0.671, 0.9993], ["Ga", 0.8357, 0.1694, 0.0001], ["N", 0.1646, 0.6662, 0.0136], ["N", 0.3377, 0.0068, 0.015], ["N", 0.1684, 0.17, 0.0131], ["N", 0.3331, 0.504, 0.0138], ["N", 0.5009, 0.8367, 0.0135], ["N", 0.5017, 0.3369, 0.0146], ["N", 0.6707, 0.6715, 0.0128], ["N", 0.8351, 0.003, 0.0129], ["N", 0.671, 0.1716, 0.0139], ["N", 0.8319, 0.5037, 0.0139], ["N", 0.0007, 0.8359, 0.0149], ["N", 0.003, 0.3362, 0.0129], ["Ga", 0.1663, 0.6658, 0.0556], ["Ga", 0.3345, 0.0017, 0.0562], ["Ga", 0.1671, 0.1673, 0.0551], ["Ga", 0.3329, 0.5002, 0.0554], ["Ga", 0.5003, 0.8335, 0.0553], ["Ga", 0.5004, 0.3337, 0.0557], ["Ga", 0.6677, 0.6675, 0.055], ["Ga", 0.8336, 0.0004, 0.0551], ["Ga", 0.6677, 0.1676, 0.0556], ["Ga", 0.8331, 0.5008, 0.0554], ["Ga", 0.9992, 0.8334, 0.0559], ["Ga", 0.0009, 0.3337, 0.0549], ["N", 0.0, 0.5, 0.069], ["N", 0.1667, 0.8333, 0.069], ["N", 0.0, 0.0, 0.069], ["N", 0.1667, 0.3333, 0.069], ["N", 0.3333, 0.6667, 0.069], ["N", 0.3333, 0.1667, 0.069], ["N", 0.5, 0.5, 0.069], ["N", 0.6667, 0.8333, 0.069], ["N", 0.5, 0.0, 0.069], ["N", 0.6667, 0.3333, 0.069], ["N", 0.8333, 0.6667, 0.069], ["N", 0.8333, 0.1667, 0.069], ["Ga", 0.0, 0.5, 0.1108], ["Ga", 0.1667, 0.8333, 0.1108], ["Ga", 0.0, 0.0, 0.1108], ["Ga", 0.1667, 0.3333, 0.1108], ["Ga", 0.3333, 0.6667, 0.1108], ["Ga", 0.3333, 0.1667, 0.1108], ["Ga", 0.5, 0.5, 0.1108], ["Ga", 0.6667, 0.8333, 0.1108], ["Ga", 0.5, 0.0, 0.1108], ["Ga", 0.6667, 0.3333, 0.1108], ["Ga", 0.8333, 0.6667, 0.1108], ["Ga", 0.8333, 0.1667, 0.1108], ["N", 0.1667, 0.6667, 0.1244], ["N", 0.3333, 1.0, 0.1244], ["N", 0.1667, 0.1667, 0.1244], ["N", 0.3333, 0.5, 0.1244], ["N", 0.5, 0.8333, 0.1244], ["N", 0.5, 0.3333, 0.1244], ["N", 0.6667, 0.6667, 0.1244], ["N", 0.8333, 1.0, 0.1244], ["N", 0.6667, 0.1667, 0.1244], ["N", 0.8333, 0.5, 0.1244], ["N", 0.0, 0.8333, 0.1244], ["N", 1.0, 0.3333, 0.1244], ["Ga", 0.1667, 0.6667, 0.1662], ["Ga", 0.3333, 1.0, 0.1662], ["Ga", 0.1667, 0.1667, 0.1662], ["Ga", 0.3333, 0.5, 0.1662], ["Ga", 0.5, 0.8333, 0.1662], ["Ga", 0.5, 0.3333, 0.1662], ["Ga", 0.6667, 0.6667, 0.1662], ["Ga", 0.8333, 1.0, 0.1662], ["Ga", 0.6667, 0.1667, 0.1662], ["Ga", 0.8333, 0.5, 0.1662], ["Ga", 0.0, 0.8333, 0.1662], ["Ga", 1.0, 0.3333, 0.1662], ["N", 0.0, 0.5, 0.1798], ["N", 0.1667, 0.8333, 0.1798], ["N", 0.0, 0.0, 0.1798], ["N", 0.1667, 0.3333, 0.1798], ["N", 0.3333, 0.6667, 0.1798], ["N", 0.3333, 0.1667, 0.1798], ["N", 0.5, 0.5, 0.1798], ["N", 0.6667, 0.8333, 0.1798], ["N", 0.5, 0.0, 0.1798], ["N", 0.6667, 0.3333, 0.1798], ["N", 0.8333, 0.6667, 0.1798], ["N", 0.8333, 0.1667, 0.1798], ["Ga", 0.0, 0.5, 0.2216], ["Ga", 0.1667, 0.8333, 0.2216], ["Ga", 0.0, 0.0, 0.2216], ["Ga", 0.1667, 0.3333, 0.2216], ["Ga", 0.3333, 0.6667, 0.2216], ["Ga", 0.3333, 0.1667, 0.2216], ["Ga", 0.5, 0.5, 0.2216], ["Ga", 0.6667, 0.8333, 0.2216], ["Ga", 0.5, 0.0, 0.2216], ["Ga", 0.6667, 0.3333, 0.2216], ["Ga", 0.8333, 0.6667, 0.2216], ["Ga", 0.8333, 0.1667, 0.2216], ["N", 0.1667, 0.6667, 0.2352], ["N", 0.3333, 1.0, 0.2352], ["N", 0.1667, 0.1667, 0.2352], ["N", 0.3333, 0.5, 0.2352], ["N", 0.5, 0.8333, 0.2352], ["N", 0.5, 0.3333, 0.2352], ["N", 0.6667, 0.6667, 0.2352], ["N", 0.8333, 1.0, 0.2352], ["N", 0.6667, 0.1667, 0.2352], ["N", 0.8333, 0.5, 0.2352], ["N", 0.0, 0.8333, 0.2352], ["N", 1.0, 0.3333, 0.2352], ["H", 0.3333, 1.0, 0.257], ["H", 0.1667, 0.1667, 0.257], ["H", 0.3333, 0.5, 0.257], ["H", 0.5, 0.8333, 0.257], ["H", 0.6667, 0.6667, 0.257], ["H", 0.6667, 0.1667, 0.257], ["H", 0.8333, 0.5, 0.257], ["H", 0.0, 0.8333, 0.257], ["H", 1.0, 0.3333, 0.257], ["La", 0.4522, 0.4972, 0.8628], ["O", 0.1389, 0.3131, 0.6377], ["O", 0.9481, 0.5905, 0.8448], ["O", 0.8275, 0.9915, 0.6826], ["O", 0.4614, 0.065, 0.818], ["La", 0.8852, 0.5784, 0.7524], ["O", 0.6654, 0.2223, 0.9137], ["O", 0.1836, 0.3376, 0.9591], ["O", 0.5921, 0.9163, 0.8441], ["Nb", 0.656, 0.9775, 0.6625], ["O", 0.3795, 0.058, 0.91], ["O", 0.7505, 0.1752, 0.7378], ["O", 0.9008, 0.446, 0.7086], ["O", 0.3439, 0.3164, 0.8243], ["Nb", 0.7176, 0.3039, 0.7054], ["O", 0.0517, 0.8754, 0.8585], ["O", 0.1593, 0.9909, 0.8097], ["O", 0.338, 0.6993, 0.9606], ["O", 0.6548, 0.6943, 0.6943], ["O", 0.853, 0.9429, 0.822], ["O", 0.7989, 0.3975, 0.792], ["O", 0.037, 0.2267, 0.6941], ["O", 0.963, 0.47, 0.6363], ["Nb", 0.8397, 0.3256, 0.9384], ["O", 0.9207, 0.7298, 0.7969], ["O", 0.182, 0.8686, 0.9652], ["O", 0.4804, 0.4948, 0.9629], ["O", 0.6635, 0.3216, 0.961], ["Nb", 0.2953, 0.7405, 0.738], ["La", 0.3349, 0.9784, 0.6673], ["Nb", 0.7459, 0.8949, 0.8551], ["Nb", 0.498, 0.852, 0.9453], ["O", 0.4694, 0.2635, 0.7873], ["La", 0.5924, 0.1592, 0.7736], ["O", 0.3352, 0.6194, 0.7161], ["Nb", 0.2061, 0.9701, 0.7355], ["O", 0.3588, 0.9557, 0.7516], ["O", 0.0189, 0.0199, 0.6384], ["La", 0.2385, 0.2901, 0.7243], ["O", 0.4033, 0.3927, 0.6876], ["La", 0.5432, 0.068, 0.8707], ["O", 0.3475, 0.1783, 0.6393], ["La", 0.3891, 0.7478, 0.8191], ["O", 0.7237, 0.2792, 0.8494], ["O", 0.9344, 0.7033, 0.6962], ["La", 0.0038, 0.1409, 0.9213], ["O", 0.5338, 0.013, 0.638], ["La", 0.5741, 0.6945, 0.7408], ["O", 0.3875, 0.4535, 0.7611], ["Nb", 0.3457, 0.403, 0.9339], ["Nb", 0.0497, 0.771, 0.8247], ["O", 0.1276, 0.6288, 0.7536], ["O", 0.6619, 0.5784, 0.77], ["O", 0.7432, 0.1581, 0.6869], ["O", 0.9694, 0.361, 0.9108], ["La", 0.9646, 0.976, 0.7788], ["Nb", 0.8531, 0.0983, 0.7201], ["O", 0.5203, 0.2049, 0.6871], ["Nb", 0.2004, 0.9411, 0.885], ["O", 0.1128, 0.7719, 0.9117], ["O", 0.4828, 0.5926, 0.8135], ["La", 0.0783, 0.6078, 0.6687], ["Nb", 0.3357, 0.1388, 0.8194], ["O", 0.3295, 0.1108, 0.8597], ["O", 0.1607, 0.8186, 0.6397], ["O", 0.7739, 0.9292, 0.7412], ["O", 0.3785, 0.556, 0.9125], ["O", 0.491, 0.3587, 0.914], ["O", 0.9557, 0.4793, 0.9615], ["Nb", 0.7809, 0.6535, 0.6755], ["O", 0.2281, 0.0715, 0.7024], ["O", 0.8263, 0.0191, 0.8849], ["O", 0.8359, 0.1373, 0.6358], ["O", 0.2947, 0.6525, 0.6395], ["O", 0.006, 0.9896, 0.9609], ["O", 0.2112, 0.1127, 0.7577], ["O", 0.3657, 0.1932, 0.9613], ["O", 0.4389, 0.7726, 0.7655], ["O", 0.6406, 0.8288, 0.6385], ["Nb", 0.4986, 0.2163, 0.9332], ["O", 0.1857, 0.7475, 0.8092], ["Nb", 0.779, 0.4382, 0.8296], ["O", 0.6543, 0.8505, 0.9599], ["O", 0.8769, 0.6989, 0.96], ["Nb", 0.4988, 0.3291, 0.6598], ["O", 0.222, 0.2757, 0.9055], ["O", 0.0245, 0.8423, 0.7466], ["O", 0.3097, 0.5946, 0.8569], ["O", 0.4774, 0.855, 0.9071], ["La", 0.2218, 0.6325, 0.8964], ["Nb", 0.4975, 0.4575, 0.7915], ["O", 0.6927, 0.4615, 0.6837], ["O", 0.5117, 0.4933, 0.6374], ["O", 0.5056, 0.013, 0.9613], ["Nb", 0.9955, 0.1566, 0.6555], ["O", 0.232, 0.8178, 0.7072], ["O", 0.8307, 0.683, 0.6375], ["O", 0.5201, 0.8731, 0.6881], ["O", 0.6569, 0.3426, 0.7393], ["O", 0.6652, 0.7123, 0.8666], ["O", 0.6288, 0.467, 0.8302], ["La", 0.4357, 0.6142, 0.6673], ["O", 0.634, 0.3328, 0.6352], ["Nb", 0.0368, 0.8418, 0.9429], ["O", 0.0008, 0.1684, 0.7467], ["O", 0.0768, 0.9748, 0.9107], ["O", 0.2833, 0.8434, 0.8679], ["O", 0.8455, 0.1831, 0.9592]]}, "structure_after_r2scan": {"lattice_angstrom": [[9.567, 5.524, 0.0], [-9.567, 5.524, 0.0], [0.0, 0.0, 46.89]], "sites_fractional": [["Ga", 0.993, 0.4935, 0.5979], ["Ga", 0.1623, 0.8267, 0.6002], ["Ga", 0.0002, 0.9965, 0.598], ["Ga", 0.1646, 0.3314, 0.5982], ["Ga", 0.3235, 0.6634, 0.6003], ["Ga", 0.3332, 0.165, 0.5985], ["Ga", 0.5013, 0.4971, 0.598], ["Ga", 0.662, 0.8288, 0.5984], ["Ga", 0.5035, 0.0004, 0.5977], ["Ga", 0.6656, 0.3334, 0.5973], ["Ga", 0.8316, 0.6649, 0.5982], ["Ga", 0.8332, 0.1642, 0.5963], ["N", 0.1606, 0.6622, 0.5846], ["N", 0.3324, 0.9967, 0.5861], ["N", 0.167, 0.1649, 0.5849], ["N", 0.3326, 0.4993, 0.5861], ["N", 0.4946, 0.8288, 0.5852], ["N", 0.4962, 0.3302, 0.5837], ["N", 0.6651, 0.6654, 0.5847], ["N", 0.8311, 0.994, 0.5845], ["N", 0.6682, 0.1671, 0.5842], ["N", 0.8297, 0.4997, 0.5839], ["N", 0.9997, 0.8313, 0.5851], ["N", 0.9992, 0.3299, 0.5838], ["Ga", 0.1662, 0.6664, 0.5434], ["Ga", 0.3328, 0.9993, 0.5437], ["Ga", 0.1671, 0.1668, 0.5432], ["Ga", 0.3333, 0.5004, 0.5438], ["Ga", 0.4988, 0.8322, 0.5435], ["Ga", 0.4993, 0.333, 0.5427], ["Ga", 0.6667, 0.6666, 0.5431], ["Ga", 0.833, 0.9987, 0.543], ["Ga", 0.6669, 0.167, 0.5427], ["Ga", 0.8331, 0.5003, 0.5428], ["Ga", 0.0004, 0.8329, 0.5434], ["Ga", 0.0003, 0.3334, 0.5427], ["N", 0.0, 0.5, 0.5293], ["N", 0.1667, 0.8333, 0.5293], ["N", 0.0, 0.0, 0.5293], ["N", 0.1667, 0.3333, 0.5293], ["N", 0.3333, 0.6667, 0.5293], ["N", 0.3333, 0.1667, 0.5293], ["N", 0.5, 0.5, 0.5293], ["N", 0.6667, 0.8333, 0.5293], ["N", 0.5, 0.0, 0.5293], ["N", 0.6667, 0.3333, 0.5293], ["N", 0.8333, 0.6667, 0.5293], ["N", 0.8333, 0.1667, 0.5293], ["Ga", 0.0, 0.5, 0.4876], ["Ga", 0.1667, 0.8333, 0.4876], ["Ga", 0.0, 0.0, 0.4876], ["Ga", 0.1667, 0.3333, 0.4876], ["Ga", 0.3333, 0.6667, 0.4876], ["Ga", 0.3333, 0.1667, 0.4876], ["Ga", 0.5, 0.5, 0.4876], ["Ga", 0.6667, 0.8333, 0.4876], ["Ga", 0.5, 0.0, 0.4876], ["Ga", 0.6667, 0.3333, 0.4876], ["Ga", 0.8333, 0.6667, 0.4876], ["Ga", 0.8333, 0.1667, 0.4876], ["N", 0.1667, 0.6667, 0.4739], ["N", 0.3333, 1.0, 0.4739], ["N", 0.1667, 0.1667, 0.4739], ["N", 0.3333, 0.5, 0.4739], ["N", 0.5, 0.8333, 0.4739], ["N", 0.5, 0.3333, 0.4739], ["N", 0.6667, 0.6667, 0.4739], ["N", 0.8333, 1.0, 0.4739], ["N", 0.6667, 0.1667, 0.4739], ["N", 0.8333, 0.5, 0.4739], ["N", 0.0, 0.8333, 0.4739], ["N", 1.0, 0.3333, 0.4739], ["Ga", 0.1667, 0.6667, 0.4322], ["Ga", 0.3333, 1.0, 0.4322], ["Ga", 0.1667, 0.1667, 0.4322], ["Ga", 0.3333, 0.5, 0.4322], ["Ga", 0.5, 0.8333, 0.4322], ["Ga", 0.5, 0.3333, 0.4322], ["Ga", 0.6667, 0.6667, 0.4322], ["Ga", 0.8333, 1.0, 0.4322], ["Ga", 0.6667, 0.1667, 0.4322], ["Ga", 0.8333, 0.5, 0.4322], ["Ga", 0.0, 0.8333, 0.4322], ["Ga", 1.0, 0.3333, 0.4322], ["N", 0.0, 0.5, 0.4186], ["N", 0.1667, 0.8333, 0.4186], ["N", 0.0, 0.0, 0.4186], ["N", 0.1667, 0.3333, 0.4186], ["N", 0.3333, 0.6667, 0.4186], ["N", 0.3333, 0.1667, 0.4186], ["N", 0.5, 0.5, 0.4186], ["N", 0.6667, 0.8333, 0.4186], ["N", 0.5, 0.0, 0.4186], ["N", 0.6667, 0.3333, 0.4186], ["N", 0.8333, 0.6667, 0.4186], ["N", 0.8333, 0.1667, 0.4186], ["Ga", 0.0, 0.5, 0.3768], ["Ga", 0.1667, 0.8333, 0.3768], ["Ga", 0.0, 0.0, 0.3768], ["Ga", 0.1667, 0.3333, 0.3768], ["Ga", 0.3333, 0.6667, 0.3768], ["Ga", 0.3333, 0.1667, 0.3768], ["Ga", 0.5, 0.5, 0.3768], ["Ga", 0.6667, 0.8333, 0.3768], ["Ga", 0.5, 0.0, 0.3768], ["Ga", 0.6667, 0.3333, 0.3768], ["Ga", 0.8333, 0.6667, 0.3768], ["Ga", 0.8333, 0.1667, 0.3768], ["N", 0.1667, 0.6667, 0.3632], ["N", 0.3333, 1.0, 0.3632], ["N", 0.1667, 0.1667, 0.3632], ["N", 0.3333, 0.5, 0.3632], ["N", 0.5, 0.8333, 0.3632], ["N", 0.5, 0.3333, 0.3632], ["N", 0.6667, 0.6667, 0.3632], ["N", 0.8333, 1.0, 0.3632], ["N", 0.6667, 0.1667, 0.3632], ["N", 0.8333, 0.5, 0.3632], ["N", 0.0, 0.8333, 0.3632], ["N", 1.0, 0.3333, 0.3632], ["H", 0.3333, 1.0, 0.3414], ["H", 0.1667, 0.1667, 0.3414], ["H", 0.3333, 0.5, 0.3414], ["H", 0.5, 0.8333, 0.3414], ["H", 0.6667, 0.6667, 0.3414], ["H", 0.6667, 0.1667, 0.3414], ["H", 0.8333, 0.5, 0.3414], ["H", 0.0, 0.8333, 0.3414], ["H", 1.0, 0.3333, 0.3414], ["Ga", 0.9965, 0.4995, 0.9997], ["Ga", 0.1706, 0.8372, 0.0038], ["Ga", 0.0027, 0.9997, 0.9996], ["Ga", 0.1709, 0.3352, 0.9985], ["Ga", 0.332, 0.6672, 0.0002], ["Ga", 0.3367, 0.1702, 0.0001], ["Ga", 0.5023, 0.5016, 0.0006], ["Ga", 0.6694, 0.8352, 0.9996], ["Ga", 0.5029, 0.0062, 0.0014], ["Ga", 0.6671, 0.3358, 0.0], ["Ga", 0.8373, 0.6692, 0.9992], ["Ga", 0.8366, 0.1679, 0.9998], ["N", 0.1648, 0.6649, 0.0136], ["N", 0.338, 0.0056, 0.0149], ["N", 0.1687, 0.1681, 0.013], ["N", 0.3339, 0.5026, 0.0135], ["N", 0.501, 0.8356, 0.0134], ["N", 0.5025, 0.3354, 0.0144], ["N", 0.6708, 0.6701, 0.0129], ["N", 0.836, 0.0018, 0.0129], ["N", 0.6719, 0.1702, 0.0137], ["N", 0.8323, 0.5021, 0.0137], ["N", 0.0009, 0.8345, 0.0149], ["N", 0.0037, 0.3349, 0.0128], ["Ga", 0.1662, 0.6655, 0.0555], ["Ga", 0.3346, 0.0017, 0.0561], ["Ga", 0.167, 0.167, 0.0549], ["Ga", 0.333, 0.5, 0.0551], ["Ga", 0.5002, 0.8335, 0.0552], ["Ga", 0.5005, 0.3335, 0.0555], ["Ga", 0.6676, 0.6672, 0.0549], ["Ga", 0.8338, 0.0003, 0.055], ["Ga", 0.6678, 0.1675, 0.0553], ["Ga", 0.833, 0.5005, 0.0552], ["Ga", 0.9991, 0.8334, 0.0558], ["Ga", 0.0009, 0.3336, 0.0548], ["N", 0.0, 0.5, 0.069], ["N", 0.1667, 0.8333, 0.069], ["N", 0.0, 0.0, 0.069], ["N", 0.1667, 0.3333, 0.069], ["N", 0.3333, 0.6667, 0.069], ["N", 0.3333, 0.1667, 0.069], ["N", 0.5, 0.5, 0.069], ["N", 0.6667, 0.8333, 0.069], ["N", 0.5, 0.0, 0.069], ["N", 0.6667, 0.3333, 0.069], ["N", 0.8333, 0.6667, 0.069], ["N", 0.8333, 0.1667, 0.069], ["Ga", 0.0, 0.5, 0.1108], ["Ga", 0.1667, 0.8333, 0.1108], ["Ga", 0.0, 0.0, 0.1108], ["Ga", 0.1667, 0.3333, 0.1108], ["Ga", 0.3333, 0.6667, 0.1108], ["Ga", 0.3333, 0.1667, 0.1108], ["Ga", 0.5, 0.5, 0.1108], ["Ga", 0.6667, 0.8333, 0.1108], ["Ga", 0.5, 0.0, 0.1108], ["Ga", 0.6667, 0.3333, 0.1108], ["Ga", 0.8333, 0.6667, 0.1108], ["Ga", 0.8333, 0.1667, 0.1108], ["N", 0.1667, 0.6667, 0.1244], ["N", 0.3333, 1.0, 0.1244], ["N", 0.1667, 0.1667, 0.1244], ["N", 0.3333, 0.5, 0.1244], ["N", 0.5, 0.8333, 0.1244], ["N", 0.5, 0.3333, 0.1244], ["N", 0.6667, 0.6667, 0.1244], ["N", 0.8333, 1.0, 0.1244], ["N", 0.6667, 0.1667, 0.1244], ["N", 0.8333, 0.5, 0.1244], ["N", 0.0, 0.8333, 0.1244], ["N", 1.0, 0.3333, 0.1244], ["Ga", 0.1667, 0.6667, 0.1662], ["Ga", 0.3333, 1.0, 0.1662], ["Ga", 0.1667, 0.1667, 0.1662], ["Ga", 0.3333, 0.5, 0.1662], ["Ga", 0.5, 0.8333, 0.1662], ["Ga", 0.5, 0.3333, 0.1662], ["Ga", 0.6667, 0.6667, 0.1662], ["Ga", 0.8333, 1.0, 0.1662], ["Ga", 0.6667, 0.1667, 0.1662], ["Ga", 0.8333, 0.5, 0.1662], ["Ga", 0.0, 0.8333, 0.1662], ["Ga", 1.0, 0.3333, 0.1662], ["N", 0.0, 0.5, 0.1798], ["N", 0.1667, 0.8333, 0.1798], ["N", 0.0, 0.0, 0.1798], ["N", 0.1667, 0.3333, 0.1798], ["N", 0.3333, 0.6667, 0.1798], ["N", 0.3333, 0.1667, 0.1798], ["N", 0.5, 0.5, 0.1798], ["N", 0.6667, 0.8333, 0.1798], ["N", 0.5, 0.0, 0.1798], ["N", 0.6667, 0.3333, 0.1798], ["N", 0.8333, 0.6667, 0.1798], ["N", 0.8333, 0.1667, 0.1798], ["Ga", 0.0, 0.5, 0.2216], ["Ga", 0.1667, 0.8333, 0.2216], ["Ga", 0.0, 0.0, 0.2216], ["Ga", 0.1667, 0.3333, 0.2216], ["Ga", 0.3333, 0.6667, 0.2216], ["Ga", 0.3333, 0.1667, 0.2216], ["Ga", 0.5, 0.5, 0.2216], ["Ga", 0.6667, 0.8333, 0.2216], ["Ga", 0.5, 0.0, 0.2216], ["Ga", 0.6667, 0.3333, 0.2216], ["Ga", 0.8333, 0.6667, 0.2216], ["Ga", 0.8333, 0.1667, 0.2216], ["N", 0.1667, 0.6667, 0.2352], ["N", 0.3333, 1.0, 0.2352], ["N", 0.1667, 0.1667, 0.2352], ["N", 0.3333, 0.5, 0.2352], ["N", 0.5, 0.8333, 0.2352], ["N", 0.5, 0.3333, 0.2352], ["N", 0.6667, 0.6667, 0.2352], ["N", 0.8333, 1.0, 0.2352], ["N", 0.6667, 0.1667, 0.2352], ["N", 0.8333, 0.5, 0.2352], ["N", 0.0, 0.8333, 0.2352], ["N", 1.0, 0.3333, 0.2352], ["H", 0.3333, 1.0, 0.257], ["H", 0.1667, 0.1667, 0.257], ["H", 0.3333, 0.5, 0.257], ["H", 0.5, 0.8333, 0.257], ["H", 0.6667, 0.6667, 0.257], ["H", 0.6667, 0.1667, 0.257], ["H", 0.8333, 0.5, 0.257], ["H", 0.0, 0.8333, 0.257], ["H", 1.0, 0.3333, 0.257], ["La", 0.444, 0.4743, 0.8632], ["O", 0.1337, 0.3065, 0.6376], ["O", 0.9435, 0.5709, 0.8455], ["O", 0.8239, 0.983, 0.6823], ["O", 0.4559, 0.0422, 0.8178], ["La", 0.8794, 0.5576, 0.754], ["O", 0.6648, 0.2115, 0.9138], ["O", 0.1853, 0.3309, 0.959], ["O", 0.5908, 0.8985, 0.8449], ["Nb", 0.6539, 0.9734, 0.662], ["O", 0.3787, 0.0447, 0.9103], ["O", 0.7464, 0.1614, 0.7375], ["O", 0.8951, 0.4393, 0.7081], ["O", 0.3393, 0.2942, 0.8246], ["Nb", 0.7129, 0.2943, 0.7052], ["O", 0.05, 0.859, 0.8589], ["O", 0.1537, 0.9706, 0.8096], ["O", 0.3382, 0.6943, 0.9604], ["O", 0.645, 0.6846, 0.6947], ["O", 0.8462, 0.9205, 0.8217], ["O", 0.7947, 0.377, 0.7926], ["O", 0.0347, 0.2143, 0.6946], ["O", 0.9607, 0.467, 0.6356], ["Nb", 0.8394, 0.3187, 0.9384], ["O", 0.9169, 0.708, 0.7975], ["O", 0.181, 0.8616, 0.9651], ["O", 0.4858, 0.4891, 0.9626], ["O", 0.6651, 0.3157, 0.9608], ["Nb", 0.2932, 0.7281, 0.739], ["La", 0.3379, 0.9684, 0.6679], ["Nb", 0.7438, 0.8745, 0.8553], ["Nb", 0.4992, 0.8479, 0.9455], ["O", 0.4601, 0.2404, 0.7868], ["La", 0.5829, 0.1351, 0.773], ["O", 0.3414, 0.6147, 0.7166], ["Nb", 0.194, 0.9458, 0.7343], ["O", 0.3532, 0.9408, 0.7509], ["O", 0.0158, 0.0138, 0.6379], ["La", 0.2353, 0.2694, 0.7247], ["O", 0.395, 0.3802, 0.687], ["La", 0.5406, 0.0511, 0.871], ["O", 0.3464, 0.1715, 0.639], ["La", 0.3833, 0.7283, 0.8207], ["O", 0.7196, 0.2598, 0.85], ["O", 0.9278, 0.6988, 0.695], ["La", 0.0044, 0.1314, 0.9206], ["O", 0.5355, 0.0122, 0.6371], ["La", 0.5694, 0.6779, 0.7423], ["O", 0.3841, 0.4319, 0.7607], ["Nb", 0.3477, 0.3926, 0.9342], ["Nb", 0.0455, 0.7507, 0.8254], ["O", 0.1251, 0.6111, 0.7537], ["O", 0.6568, 0.5596, 0.7707], ["O", 0.742, 0.1516, 0.6865], ["O", 0.9693, 0.3541, 0.9107], ["La", 0.962, 0.9595, 0.7786], ["Nb", 0.8504, 0.085, 0.7204], ["O", 0.5172, 0.1969, 0.6865], ["Nb", 0.1982, 0.924, 0.8852], ["O", 0.1049, 0.7555, 0.9125], ["O", 0.4701, 0.569, 0.8131], ["La", 0.0674, 0.6046, 0.6686], ["Nb", 0.3308, 0.117, 0.8193], ["O", 0.325, 0.0892, 0.8598], ["O", 0.162, 0.8171, 0.6393], ["O", 0.7681, 0.9142, 0.741], ["O", 0.3795, 0.5457, 0.9132], ["O", 0.4898, 0.345, 0.9137], ["O", 0.9572, 0.4729, 0.9613], ["Nb", 0.7722, 0.6461, 0.6751], ["O", 0.2192, 0.0516, 0.7017], ["O", 0.832, 0.9996, 0.8848], ["O", 0.8352, 0.1333, 0.6357], ["O", 0.2934, 0.6488, 0.6392], ["O", 0.0054, 0.983, 0.9606], ["O", 0.2023, 0.0888, 0.7571], ["O", 0.3655, 0.1879, 0.9611], ["O", 0.437, 0.7618, 0.7667], ["O", 0.6391, 0.824, 0.6383], ["Nb", 0.4982, 0.2035, 0.9332], ["O", 0.1816, 0.7287, 0.8095], ["Nb", 0.7745, 0.4185, 0.8301], ["O", 0.6549, 0.8463, 0.9602], ["O", 0.8739, 0.6917, 0.9601], ["Nb", 0.4947, 0.3223, 0.6598], ["O", 0.2233, 0.2704, 0.9049], ["O", 0.0123, 0.8199, 0.7464], ["O", 0.2987, 0.5699, 0.858], ["O", 0.4857, 0.8501, 0.9074], ["La", 0.2116, 0.6088, 0.8974], ["Nb", 0.4917, 0.4363, 0.7918], ["O", 0.6878, 0.454, 0.6836], ["O", 0.5101, 0.4902, 0.6377], ["O", 0.5053, 0.0099, 0.9612], ["Nb", 0.9925, 0.1487, 0.6558], ["O", 0.2257, 0.8014, 0.7072], ["O", 0.8284, 0.6741, 0.6374], ["O", 0.5106, 0.8725, 0.6864], ["O", 0.6529, 0.3285, 0.7395], ["O", 0.6592, 0.6904, 0.8658], ["O", 0.6223, 0.445, 0.8298], ["La", 0.4281, 0.6067, 0.668], ["O", 0.6319, 0.3291, 0.635], ["Nb", 0.0349, 0.8318, 0.9428], ["O", 0.997, 0.1526, 0.7471], ["O", 0.0814, 0.9667, 0.9108], ["O", 0.2786, 0.8219, 0.8689], ["O", 0.8475, 0.1773, 0.959]]}, "definitions": "The barrier for holes is the channel's valence edge less the insulator's, and that for electrons is the insulator's conduction edge less the channel's. By our own rule, the glass's valence edge passes over one filled level for every 20 anions, which in oxides usually puts it 0.2 to 0.7 eV under the highest, and with nitrogen can put it further. Its conduction edge passes over up to as many empty levels that are spread over fewer than ten atoms.", "run_times": ["r²SCAN and HSE06 on the channel's crystal (4 atoms): 11 s on 16 vCPUs (Intel Xeon).", "melt, quench and vibrations of the glass with PET-MAD, 6 runs (93 atoms): 1,845 to 2,363 s each on 4 vCPUs (AMD EPYC).", "r²SCAN relaxation of the glass in the DFT code, 6 runs (93 atoms): 279 to 1,120 s each on 16 vCPUs (Intel Xeon).", "levels of the glass in the DFT code, once with HSE06 and twice with dielectric-dependent PBE0, 6 runs (93 atoms): 301 to 709 s each on 16 vCPUs (Intel Xeon).", "melt and quench of the insulator on the channel with PET-MAD, 10 runs (276 atoms): 836 to 1,440 s each on 16 vCPUs (AMD EPYC, Intel Xeon).", "r²SCAN relaxation of the stack in the DFT code, 10 runs (366 atoms): 447 to 1,563 s each on 16 vCPUs (AMD EPYC, Intel Xeon)."]}